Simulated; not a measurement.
{"formula": "La2NiTe", "space_group": "R-3m", "property": "relaxed structure and formation energy", "method": {"name": "r²SCAN+rVV10", "program": "dft"}, "notes": ["A learned potential took the relaxation's first steps, and DFT finished it. No distortion of lower symmetry was looked for, except any that an order of spins or orbitals brings, so the crystal may be unstable against one.", "The values with spin–orbit coupling rest on a further run, with no atom moved. All the others leave it out.", "The hull is built from a list of measured and predicted phases of these elements, in the same method. Most of those were relaxed by a learned potential and then loosely by DFT, which in a few left the potential's cell as it was.", "In our tests the cohesive energies of 22 transition metals missed by 0.4 eV per atom on average, and a compound carries its elements' errors in proportion.", "The states at the Fermi level are averaged over about 0.1 eV.", "Our list of phases has no other structure of this formula, so none was compared."], "structure": {"cell": {"a": 4.203, "c": 23.076}, "sites": [["La", "6c", 0, 0, 0.2632], ["Ni", "3a", 0, 0, 0], ["Te", "3b", 0, 0, 0.5]], "relaxed_in": "r²SCAN+rVV10", "before_relaxation": {"source": "a calculated one from the Alexandria database", "space_group": "R-3m", "cell": {"a": 4.23, "c": 23.147}, "sites": [["La", "6c", 0, 0, 0.263], ["Ni", "3a", 0, 0, 0], ["Te", "3b", 0, 0, 0.5]]}}, "values": {"formation_energy_eV_per_atom": -0.941, "energy_above_hull_meV_per_atom": 105, "cohesive_energy_eV_per_atom": 4.91, "band_gap_eV": 0.0, "states_at_fermi_level_per_eV_per_atom": 0.38, "unenhanced_sommerfeld_coefficient_mJ_per_K2_per_mol_of_atoms": 0.88, "density_g_per_cm3": 6.55, "volume_Å3_per_atom": 29.42, "magnetic_order": "none", "formation_energy_with_spin_orbit_eV_per_atom": -0.941, "band_gap_with_spin_orbit_eV": 0.0, "states_at_fermi_level_with_spin_orbit_per_eV_per_atom": 0.37, "dimensions_of_bonding": 3, "is_polar": false, "nearest_neighbours_Å": {"La–Ni": 2.92, "La–Te": 3.29}, "neighbours": {"La": "3 Ni at 2.92 Å and 3 Te at 3.29 Å", "Ni": "6 La at 2.92 Å [octahedron]", "Te": "6 La at 3.29 Å [TeLa₆ octahedron, angles 79 to 101°]"}, "lowest_mixture_of_other_formulas": [{"formula": "LaNi", "space_group": "Cmcm", "share_of_atoms": 0.5, "formation_energy_eV_per_atom": -0.251, "structure_is_from": "the Materials Project"}, {"formula": "LaTe", "space_group": "Fm-3m", "share_of_atoms": 0.5, "formation_energy_eV_per_atom": -1.842, "structure_is_from": "the Materials Project"}], "energy_above_that_mixture_meV_per_atom": 105}, "notes_on_the_results": {"notes": ["Through its 3 Te, La shares edges with 3 La, and corners with 9 La (La–Te–La 79 to 180°). That count leaves out Ni.", "The formation energy is relative to double hcp La, ferromagnetic fcc Ni and trigonal Te.", "No lower state came from starting with parallel or opposed spins."], "on_the_method": {"known_error": "On compounds with a large volume per atom in our tests, it missed measured formation enthalpies by 0.06 eV per atom and volumes by 1.7% on average. Its competing phases and elements may have used any of our builds. Put on one zero, their energies agreed within 0.13 meV per atom in nine of ten, but about one magnetic run in fifty ended in another state."}}, "run_times": {"relaxation_and_ground_state": ["The learned potential PET-OMat, first guess at the structure, which DFT may not use (4 atoms): 9 s on 4 vCPUs (AMD EPYC).", "r²SCAN+rVV10 single point, 9 runs: from 8 s (4 atoms, 338 k-points, light settings) to 41 s (8 atoms, 169 k-points, spin-polarised, light settings) on 4 vCPUs (Intel Xeon), summing to 3.3 min.", "r²SCAN+rVV10 single point, 2 runs (8 atoms, 196 k-points, spin-polarised, light settings): 11 to 34 s each on 16 vCPUs.", "r²SCAN+rVV10 relaxation (4 atoms, 392 k-points, 5 steps): 25 s on 4 vCPUs (Intel Xeon).", "r²SCAN+rVV10 relaxation (4 atoms, 2,048 k-points, 4 steps): 22 s on 16 vCPUs (Intel Xeon).", "r²SCAN+rVV10 single point with band energies (4 atoms, 400 k-points, bands at 213 k-points): 21 s on 4 vCPUs (Intel Xeon).", "r²SCAN+rVV10 single point with density of states (4 atoms, 1,372 k-points): 10 s on 16 vCPUs (Intel Xeon).", "r²SCAN+rVV10+SOC single point with density of states (4 atoms, 1,372 k-points): 18 s on 16 vCPUs (AMD EPYC).", "Together these used 42 vCPU-minutes."]}}